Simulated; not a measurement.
{"material": "amorphous Ge₂₁Sb₆Se₇₃", "nominal_atomic_percent": {"Ge": 21.0, "Sb": 6.0, "Se": 73.0}, "how_its_cells_were_made": "A learned potential (a NEP) cooled 6 melts of about 100 atoms (starting temperature 1200 K) at 0.7 K/ps, under 0.3 GPa, and another, PET-MAD, annealed them. VASP, in r²SCAN+rVV10 without spin, then relaxed each glass's atoms and volume at 0 K. The melts were cooled under a load, which was chosen to bring six trial glasses near their measured densities. So fast a quench leaves more disorder than a real glass has, and the composition may really crystallise or unmix.", "cell": "Number 3 of 6. One cell's values scatter about the glass's.", "atoms_in_the_cell": {"Ge": 21, "Sb": 6, "Se": 73}, "structure": {"method": "A learned potential's quench, last relaxed in r²SCAN+rVV10 by our DFT code.", "cubic_cell_side_angstrom": 14.583, "positions_angstrom": {"Ge": [[2.01, 10.99, 2.31], [7.11, 12.5, 12.4], [2.17, 9.75, 13.66], [11.9, 4.57, 6.17], [12.55, 6.56, 12.59], [1.43, 8.28, 4.27], [1.59, 0.71, 12.42], [10.26, 7.61, 2.67], [0.25, 11.38, 5.52], [2.51, 9.92, 10.24], [9.62, 6.26, 14.57], [12.21, 6.41, 9.23], [11.11, 0.13, 2.29], [3.7, 6.79, 9.18], [6.38, 4.82, 0.11], [13.75, 0.38, 0.74], [12.13, 13.66, 5.89], [7.84, 1.2, 11.05], [5.02, 0.79, 4.61], [5.02, 9.05, 7.84], [10.63, 3.13, 9.4]], "Sb": [[0.54, 1.89, 9.51], [10.17, 7.89, 5.91], [7.44, 11.93, 8.03], [8.8, 12.11, 2.8], [3.88, 2.4, 0.53], [5.52, 4.12, 5.72]], "Se": [[6.1, 4.16, 9.46], [12.06, 2.66, 7.56], [0.98, 2.92, 11.87], [10.58, 8.41, 0.46], [5.21, 13.9, 2.77], [7.83, 10.7, 0.83], [2.13, 2.52, 6.06], [3.81, 8.72, 4.23], [0.63, 9.18, 6.33], [5.14, 5.33, 2.1], [11.0, 4.9, 13.22], [1.9, 12.46, 4.14], [3.96, 9.98, 12.12], [1.98, 14.44, 10.22], [5.57, 0.78, 10.52], [5.68, 7.92, 9.82], [6.72, 9.9, 6.5], [8.65, 1.9, 8.93], [0.49, 12.72, 7.47], [1.68, 7.71, 9.95], [11.72, 2.14, 11.29], [11.25, 8.46, 11.8], [0.25, 9.43, 2.58], [8.92, 14.3, 1.48], [7.17, 5.03, 7.52], [13.21, 3.54, 4.45], [2.73, 7.81, 0.39], [14.02, 5.19, 3.04], [3.93, 7.2, 6.82], [14.25, 0.06, 6.39], [1.96, 11.89, 0.17], [6.51, 12.4, 4.05], [12.78, 13.09, 1.83], [8.16, 3.27, 12.19], [6.96, 2.02, 5.07], [12.06, 8.0, 4.13], [10.72, 0.5, 4.63], [6.48, 5.82, 3.98], [13.74, 5.54, 10.83], [8.84, 10.63, 9.78], [0.06, 9.52, 12.53], [1.41, 3.09, 0.9], [3.58, 10.89, 8.34], [3.79, 1.73, 7.52], [11.93, 1.92, 0.96], [13.19, 6.36, 7.08], [12.87, 0.58, 10.0], [0.61, 11.18, 10.92], [8.93, 14.02, 12.16], [9.67, 5.35, 2.17], [12.53, 11.53, 4.9], [9.7, 11.51, 6.79], [7.89, 2.94, 14.52], [0.96, 1.11, 2.12], [12.14, 8.72, 9.64], [10.94, 13.21, 7.9], [10.06, 5.46, 9.47], [14.2, 14.18, 13.15], [4.44, 4.31, 13.41], [3.76, 4.47, 9.56], [5.39, 13.03, 10.84], [1.5, 5.92, 3.9], [8.55, 8.65, 3.98], [3.36, 2.46, 4.02], [7.44, 6.7, 13.7], [9.74, 5.31, 5.52], [3.53, 0.3, 13.68], [1.45, 6.2, 13.77], [13.91, 6.99, 14.5], [4.17, 14.22, 6.52], [6.14, 12.11, 14.56], [4.1, 9.88, 2.2], [7.69, 10.29, 11.79]]}}, "density": {"method": "The volume that VASP's r²SCAN+rVV10 gave after the learned potential's quench.", "known_error": "It was about 4% under the measured density in 32 chalcogenide glasses and films.", "g_per_cm3": 4.29}, "thermal_conductivity": {"method": "Calculated by the harmonic theory of Allen and Feldman, in r²SCAN+rVV10 without spin, by our plane-wave PAW DFT code. That relaxed the cell's atoms again at its volume, to 0.003 eV/Å, and found its force constants by perturbation theory, at 300 eV and Γ. They were interpolated to 4×4×4 wavevectors, with the long-ranged forces of the Born charges. A mode's diffusivity sums its couplings to the others by the heat flux, and we gave that sum's delta function a Gaussian's standard deviation of 0.38 meV, which is four spacings of the lower half of the modes. The modes have Bose–Einstein statistics, and the structure is frozen at every temperature. Anharmonicity, the long free paths of sound waves, any electrons' heat and a film's interfaces are left out.", "known_error": "It usually reads low, and it failed its check on changes. For about 35 chalcogenide glasses and films at room temperature, it gave a median of about 0.75 of the measured value, and 0.6 to 1.15 for eight in ten. Most bulk selenides read about 0.7, as did Ge₂Sb₂Te₅, the best-measured film, while one laboratory's films and two Te-rich glasses mostly read high. It followed the changes among bulk Ge–Ga–Se glasses, but among like tellurides it did worse than assuming none. Other temperatures are unchecked, and many such glasses soften or crystallise below 600 K.", "at_300_k_w_per_m_k": 0.126, "along_x_y_and_z_at_300_k_w_per_m_k": [0.128, 0.0997, 0.15], "by_temperature_w_per_m_k": {"100 K": 0.115, "150 K": 0.121, "200 K": 0.124, "250 K": 0.125, "300 K": 0.126, "400 K": 0.127, "500 K": 0.127, "600 K": 0.128}}, "dielectric_response": {"method": "Perturbation theory in r²SCAN+rVV10 by our DFT code, on one shifted k-point, with the ions' part from the harmonic modes at Γ. One soft mode can dominate that part in a cell.", "known_error": "These weren't checked against measurements, and defect levels in a quenched cell's gap can inflate them. In 99 chalcogenide cells the electronic constant was a median 6% above that of a method in VASP, and the static one 9%.", "electronic_dielectric_constant": 6.45, "static_dielectric_constant": 8.41, "mean_born_charges_e": {"Ge": 2.34, "Sb": 2.17, "Se": -0.85}}, "run_times": ["r²SCAN+rVV10 relaxation, perturbation theory with a field and Allen–Feldman sums in our DFT code (100 atoms): 1,295 s on 16 vCPUs (AMD EPYC)."]}